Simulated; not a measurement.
{"formula": "TbPt2Si2", "space_group": "I4/mmm", "property": "Bader charges", "method": {"name": "r²SCAN, with Bader's analysis of the density", "program": "our DFT code", "known_error": "In our tests on ten compounds of lanthanides with 4f in the core, our DFT code's charge on the lanthanide was 0.03 to 0.08 e higher than VASP's, and no other element's differed by more."}, "notes": ["A Bader charge is not an oxidation state: in a salt it's usually smaller, and in an alloy it also counts how the atoms share the space.", "Our own script averages the atoms' charges, and gives any maximum of the density on a bond between two like atoms of a non-metal or metalloid to those atoms.", "Electrons between the atoms, as in an electride, count as an atom's unless the density has a maximum there.", "The values leave out spin–orbit coupling.", "The remaining notes are on the crystal's structure and ground state.", "A real form can lie above another if it is made at high pressure or temperature. DFT can also misrank two forms, as r²SCAN puts rutile above anatase, and hcp Co above bcc.", "Tb is calculated as trivalent, with its 4f electrons held in the core, so their moment and levels are left out. Its PAW file is pslibrary's, regenerated with an added f projector that was set by agreement with VASP.", "The ground state's values with spin–orbit coupling are our DFT code's without it, plus the changes that VASP finds in r²SCAN, since our DFT code can't add it with our PAW files that hold 4f electrons in the core."], "caution": "The crystal's structure or ground state is in some doubt; see the notes after the results.", "structure": {"cell": {"a": 4.171, "c": 9.834}, "sites": [["Tb", "2a", 0, 0, 0], ["Pt", "4d", 0, 0.5, 0.25], ["Si", "4e", 0, 0, 0.3815]], "relaxed_in": "r²SCAN", "starting_structure": "a calculated one from the Materials Project"}, "values": {"mean_charges_e": {"Tb": 1.7, "Pt": -1.34, "Si": 0.49}, "mean_basin_volumes_Å3": {"Tb": 16.2, "Pt": 21.4, "Si": 13.3}}, "ground_state": {"method": "r²SCAN", "program": "our DFT code", "energy_above_hull_meV_per_atom": 74, "magnetic_order_without_4f_moments": "none"}, "notes_on_the_results": {"notes": ["The remaining notes are on the crystal's structure and ground state.", "The crystal lies 74 meV per atom above another structure of this formula, one built by analogy with a form of YPt₂Si₂, in space group P4/nmm."]}, "run_times": {"this_property": ["Our DFT code, r²SCAN single point with Bader charges (5 atoms, 1,125 k-points): 18 s on 4 vCPUs (AMD EPYC)."]}}